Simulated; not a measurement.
{"series": "Mg in place of Ga at the dislocations of GaSb", "what_changes": "the dislocation", "about": "These values are gathered from the members' own records, and the series may have further members that aren't given here. A pair of members is compared in the methods that have both. The methods disagree on it if two put it in opposite orders, each by more than any stated margin, and it's otherwise too close to tell if one is within that margin. Signs are counted likewise. A percentage is null where the mean size is within the margin. Agreement between methods doesn't show that they're right.", "quantities": [{"quantity": "the binding energy at the best place found, with the Fermi level at mid-gap unless a note says otherwise, in eV (positive for attraction)", "methods_and_checks": ["Plane-wave PAW DFT, on periodic arrays of dislocations 1 to 4 nm apart. r²SCAN relaxed the structures, and the other methods are single points. This kind of calculation missed its small check against measurements. In Si, r²SCAN binds neutral O 44% and neutral B 90% more strongly than measured, and neutral Au 53% more weakly, though measurements average over sites. A weaker check of sites, mostly against images of nitride alloys, passed with 9 of 10: in eight cases in GaN, AlN and diamond (four from one experiment) r²SCAN puts the solute on the observed side of the core, as its size alone would, and in GaN it picks the dislocation that gathers more Al, but not the one that gathers more Mg. Binding energies in other hosts, and the charge levels, are unchecked."], "members": [{"member": "90° Shockley partial (Ga core; double period)", "note": "Its charge is −1 at the core and −1 in the perfect crystal. Its record lists doubts.", "HSE06": 0.2}, {"member": "90° Shockley partial (Sb core; double period)", "note": "Its charge is −1 at the core and −1 in the perfect crystal. In r²SCAN the clean cell would itself take up charge at that Fermi level, so the neutral line isn't the true reference there. Its record lists other doubts.", "r²SCAN": 0.62, "HSE06": 0.64, "dielectric-dependent r²SCAN hybrid": 0.65}, {"member": "30° Shockley partial (Ga core)", "note": "Its charge is −1 at the core and −1 in the perfect crystal. Its record lists doubts.", "r²SCAN": 0.22, "HSE06": 0.22, "dielectric-dependent r²SCAN hybrid": 0.22}, {"member": "30° Shockley partial (Sb core)", "note": "Its charge is −1 at the core and −1 in the perfect crystal. Its record lists doubts.", "r²SCAN": 0.46, "HSE06": 0.48, "dielectric-dependent r²SCAN hybrid": 0.48}]}]}